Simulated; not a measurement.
{"formula": "YSc3O6", "space_group": "Ia-3", "property": "pair of antisites", "of": {"defect": "Sc and Y on each other's sites", "charge": 0}, "method": {"name": "r²SCAN supercell, relaxed in a fixed cell", "program": "dft", "known_error": "It wasn't checked against measurement; in seven tests a larger cell changed it by up to 0.34 eV, and may change it by more where the two atoms aren't neighbours or leave their sites."}, "notes": ["Two nearby atoms of unlike elements, from among Sc and Y, were exchanged in a supercell of 80 atoms that repeats every 10.0 Å, and all atoms were relaxed in the fixed cell.", "Only the neutral defect was calculated, though in a crystal with a gap a charged one may cost less.", "The remaining notes are on the crystal's structure and ground state.", "The gap in r²SCAN is typically 20 to 30% too narrow, by our tests."], "caution": "Some of these results are doubtful; see the notes after them.", "structure": {"cell": {"a": 10.032}, "sites": [["Y", "8a", 0, 0, 0], ["Sc", "24d", 0.2804, 0, 0.25], ["O", "48e", 0.1022, 0.1484, 0.6318]], "relaxed_in": "r²SCAN", "starting_structure": "an ordered model of a disordered alloy, made by putting other elements into a structure from the Materials Project or the Crystallography Open Database and relaxing it with the learned potential PET-OMat"}, "values": {"energy_to_exchange_two_nearby_atoms_eV": -0.14}, "ground_state": {"method": "r²SCAN", "program": "dft", "energy_above_hull_meV_per_atom": 33, "magnetic_order": "none"}, "notes_on_the_results": {"notes": ["The cheapest pair is Sc–Y (3.77 Å), whose exchange takes −0.14 eV. Since that is below zero, the crystal is lower with some atoms exchanged than in this order.", "The mean distance to the atoms that were nearest to each site goes from 2.14 to 2.25 Å with Y on Sc's site (6 O) and from 2.24 to 2.13 Å with Sc on Y's site (6 O).", "The crystal's gap in r²SCAN is 4.18 eV, and the swap leaves no level deep in it, and no free electrons or holes.", "A learned potential (PET-OMat) gave DFT its first guesses, and found no other low minimum by pushing the atoms around this pair, leaving aside any in which it goes back. Also relaxed: Sc–Y (3.34 Å), 0.01 eV higher."]}, "run_times": {"this_property": ["The learned potential PET-OMat, relaxations of a supercell with an antisite pair (80 atoms, 2 defect positions): 39 s on 16 vCPUs (AMD EPYC).", "r²SCAN relaxation in a fixed cell, 3 runs (80 atoms, 2×2×2 k-mesh): from 25 s to 45 s (both of those: 4 steps) on 16 vCPUs (AMD EPYC), summing to 1.7 min.", "r²SCAN single point, 6 runs (80 atoms): from 39 s (2×2×2 k-mesh, spin-polarised) to 63 s (3×3×3 k-mesh) on 16 vCPUs (AMD EPYC), summing to 4.9 min.", "r²SCAN single point, 2 runs (40 atoms): 15 s (16 k-points) and 19 s (54 k-points) on 4 vCPUs (AMD EPYC).", "Together these used 2.0 vCPU-hours.", "Its runs, timed or not, include those on the perfect crystal."]}}